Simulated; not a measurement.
{"formula": "PbMnO(BO3)", "space_group": "Pnma", "property": "shifts of the vibrations at Γ with pressure", "method": {"name": "harmonic modes at Γ, from force constants by displacements in r²SCAN+U, in cells with 2% less and more volume, with the shape and atoms relaxed, in the same magnetic order", "program": "The DFT code, with our own scripts for the modes and their slopes", "known_error": "We haven't tested a magnet's slopes against measurement, but in 14 insulators without moments, half of 62 measured slopes, all under 10 cm⁻¹ per GPa, were met within 0.4."}, "notes": ["A Grüneisen parameter is −d ln ν/d ln V, and a slope is that times the frequency over the bulk modulus, both at zero pressure and 0 K.", "Under 50 cm⁻¹ neither a Grüneisen parameter nor a slope counts as a value, since a small error in the forces can change them much.", "In our tests, two codes' Grüneisen parameters differed by up to 0.15 for lines above 170 cm⁻¹, and mostly by up to 0.4 for those from 90 to 150, and none under 90 was compared. For a line near 90 cm⁻¹ that pressure softens fast, they were −5.9 and −4.4.", "Polar modes are taken at their transverse frequencies.", "The vibrations are calculated without spin–orbit coupling, which can shift them with such heavy atoms.", "The remaining notes are on the crystal's structure and ground state.", "In our tests on oxides, the gap in r²SCAN with a U missed measured ones by 0.5 eV on average, and was about as often too wide as too narrow.", "r²SCAN+U can choose the wrong magnetic order, or give one to a crystal that really has none."], "caution": "Some of these results are doubtful; see the notes after them.", "values": {"highest_mode_slope_cm-1_per_GPa": -4.5, "highest_mode_gruneisen_parameter": -0.17, "least_gruneisen_parameter_of_modes_from_50_cm-1": null, "modes": [{"frequency_cm-1": 47, "symmetry": "Au", "allowed_in": "neither Raman nor infrared", "gruneisen_parameter": null, "slope_cm-1_per_GPa": null, "kinetic_energy_and_motion": "Pb 95%"}, {"frequency_cm-1": 50, "symmetry": "Ag", "allowed_in": "Raman", "gruneisen_parameter": null, "slope_cm-1_per_GPa": null, "kinetic_energy_and_motion": "Pb 97%"}, {"frequency_cm-1": 61, "symmetry": "B3g", "allowed_in": "Raman", "gruneisen_parameter": -1.4, "slope_cm-1_per_GPa": -1.7, "kinetic_energy_and_motion": "Pb 98%"}, {"frequency_cm-1": 65, "symmetry": "B1g", "allowed_in": "Raman", "gruneisen_parameter": -0.2, "slope_cm-1_per_GPa": -0.3, "kinetic_energy_and_motion": "Pb 97%"}, {"frequency_cm-1": 72, "symmetry": "B3u", "allowed_in": "infrared", "gruneisen_parameter": 0.4, "slope_cm-1_per_GPa": 0.6, "kinetic_energy_and_motion": "Pb 80%"}, {"frequency_cm-1": 80, "symmetry": "B2u", "allowed_in": "infrared", "gruneisen_parameter": 0.4, "slope_cm-1_per_GPa": 0.7, "kinetic_energy_and_motion": "Mn 36%, Pb 31%, O 30%"}, {"frequency_cm-1": 85, "symmetry": "B1u", "allowed_in": "infrared", "gruneisen_parameter": 1.8, "slope_cm-1_per_GPa": 3.0, "kinetic_energy_and_motion": "Pb 94%"}, {"frequency_cm-1": 90, "symmetry": "B2g", "allowed_in": "Raman", "gruneisen_parameter": 0.3, "slope_cm-1_per_GPa": 0.5, "kinetic_energy_and_motion": "Pb 91%"}, {"frequency_cm-1": 91, "symmetry": "B3u", "allowed_in": "infrared", "gruneisen_parameter": -2.2, "slope_cm-1_per_GPa": -4.0, "kinetic_energy_and_motion": "Pb 44%, O 31%, Mn 20%"}, {"frequency_cm-1": 101, "symmetry": "Ag", "allowed_in": "Raman", "gruneisen_parameter": 2.5, "slope_cm-1_per_GPa": 5.1, "kinetic_energy_and_motion": "Pb 84%"}, {"frequency_cm-1": 107, "symmetry": "B2g", "allowed_in": "Raman", "gruneisen_parameter": 0.4, "slope_cm-1_per_GPa": 0.9, "kinetic_energy_and_motion": "Pb 98%"}, {"frequency_cm-1": 126, "symmetry": "B1u", "allowed_in": "infrared", "gruneisen_parameter": null, "slope_cm-1_per_GPa": null, "kinetic_energy_and_motion": "O 60%, Mn 32%"}, {"frequency_cm-1": 133, "symmetry": "Au", "allowed_in": "neither Raman nor infrared", "gruneisen_parameter": 1.9, "slope_cm-1_per_GPa": 5.1, "kinetic_energy_and_motion": "Mn 91%"}, {"frequency_cm-1": 142, "symmetry": "Au", "allowed_in": "neither Raman nor infrared", "gruneisen_parameter": -1.8, "slope_cm-1_per_GPa": -5.1, "kinetic_energy_and_motion": "O 56%, Mn 43%"}, {"frequency_cm-1": 151, "symmetry": "Ag", "allowed_in": "Raman", "gruneisen_parameter": -3.0, "slope_cm-1_per_GPa": -9.3, "kinetic_energy_and_motion": "O 68%, Pb 18%; shifts BO₃ groups"}, {"frequency_cm-1": 157, "symmetry": "B1u", "allowed_in": "infrared", "gruneisen_parameter": -0.5, "slope_cm-1_per_GPa": -1.5, "kinetic_energy_and_motion": "Mn 37%, Pb 29%, O 28%"}, {"frequency_cm-1": 161, "symmetry": "B2u", "allowed_in": "infrared", "gruneisen_parameter": -0.4, "slope_cm-1_per_GPa": -1.4, "kinetic_energy_and_motion": "Mn 57%, O 38%"}, {"frequency_cm-1": 176, "symmetry": "B2u", "allowed_in": "infrared", "gruneisen_parameter": 1.15, "slope_cm-1_per_GPa": 4.1, "kinetic_energy_and_motion": "O 53%, Mn 43%; stretches Mn–O"}, {"frequency_cm-1": 181, "symmetry": "B1g", "allowed_in": "Raman", "gruneisen_parameter": -0.07, "slope_cm-1_per_GPa": -0.3, "kinetic_energy_and_motion": "O 94%; turns BO₃ groups"}, {"frequency_cm-1": 182, "symmetry": "B3g", "allowed_in": "Raman", "gruneisen_parameter": 0.52, "slope_cm-1_per_GPa": 1.9, "kinetic_energy_and_motion": "O 92%"}, {"frequency_cm-1": 184, "symmetry": "B2g", "allowed_in": "Raman", "gruneisen_parameter": null, "slope_cm-1_per_GPa": null, "kinetic_energy_and_motion": "O 93%; turns BO₃ groups"}, {"frequency_cm-1": 208, "symmetry": "B3u", "allowed_in": "infrared", "gruneisen_parameter": -1.05, "slope_cm-1_per_GPa": -4.4, "kinetic_energy_and_motion": "O 58%, Mn 20%; shifts BO₃ groups"}, {"frequency_cm-1": 215, "symmetry": "Au", "allowed_in": "neither Raman nor infrared", "gruneisen_parameter": 0.34, "slope_cm-1_per_GPa": 1.5, "kinetic_energy_and_motion": "O 53%, Mn 40%"}, {"frequency_cm-1": 219, "symmetry": "B3g", "allowed_in": "Raman", "gruneisen_parameter": 0.0, "slope_cm-1_per_GPa": 0.0, "kinetic_energy_and_motion": "O 99%; turns BO₃ groups"}, {"frequency_cm-1": 221, "symmetry": "Ag", "allowed_in": "Raman", "gruneisen_parameter": 0.04, "slope_cm-1_per_GPa": 0.2, "kinetic_energy_and_motion": "O 89%; shifts BO₃ groups"}, {"frequency_cm-1": 226, "symmetry": "B1u", "allowed_in": "infrared", "gruneisen_parameter": 0.97, "slope_cm-1_per_GPa": 4.4, "kinetic_energy_and_motion": "O 72%, B 16%; shifts BO₃ groups"}, {"frequency_cm-1": 236, "symmetry": "B3u", "allowed_in": "infrared", "gruneisen_parameter": 1.57, "slope_cm-1_per_GPa": 7.5, "kinetic_energy_and_motion": "Mn 59%, O 34%; stretches Mn–O"}, {"frequency_cm-1": 242, "symmetry": "B2g", "allowed_in": "Raman", "gruneisen_parameter": 0.4, "slope_cm-1_per_GPa": 2.0, "kinetic_energy_and_motion": "O 80%, B 18%; shifts BO₃ groups"}, {"frequency_cm-1": 244, "symmetry": "B2u", "allowed_in": "infrared", "gruneisen_parameter": -0.21, "slope_cm-1_per_GPa": -1.0, "kinetic_energy_and_motion": "Mn 68%, O 30%"}, {"frequency_cm-1": 246, "symmetry": "Au", "allowed_in": "neither Raman nor infrared", "gruneisen_parameter": 0.43, "slope_cm-1_per_GPa": 2.1, "kinetic_energy_and_motion": "O 66%, Mn 28%"}, {"frequency_cm-1": 269, "symmetry": "B1g", "allowed_in": "Raman", "gruneisen_parameter": -0.57, "slope_cm-1_per_GPa": -3.1, "kinetic_energy_and_motion": "O 89%; shifts BO₃ groups"}, {"frequency_cm-1": 276, "symmetry": "B3u", "allowed_in": "infrared", "gruneisen_parameter": 0.19, "slope_cm-1_per_GPa": 1.0, "kinetic_energy_and_motion": "O 87%; turns BO₃ groups"}, {"frequency_cm-1": 279, "symmetry": "Ag", "allowed_in": "Raman", "gruneisen_parameter": 0.87, "slope_cm-1_per_GPa": 4.9, "kinetic_energy_and_motion": "O 92%"}, {"frequency_cm-1": 292, "symmetry": "B1u", "allowed_in": "infrared", "gruneisen_parameter": 0.56, "slope_cm-1_per_GPa": 3.3, "kinetic_energy_and_motion": "O 56%, Mn 37%; stretches Mn–O"}, {"frequency_cm-1": 298, "symmetry": "Au", "allowed_in": "neither Raman nor infrared", "gruneisen_parameter": -0.36, "slope_cm-1_per_GPa": -2.2, "kinetic_energy_and_motion": "O 57%, Mn 38%"}, {"frequency_cm-1": 300, "symmetry": "B3g", "allowed_in": "Raman", "gruneisen_parameter": -1.05, "slope_cm-1_per_GPa": -6.4, "kinetic_energy_and_motion": "O 91%; turns BO₃ groups"}, {"frequency_cm-1": 323, "symmetry": "B2u", "allowed_in": "infrared", "gruneisen_parameter": -0.43, "slope_cm-1_per_GPa": -2.8, "kinetic_energy_and_motion": "O 67%, Mn 27%"}, {"frequency_cm-1": 333, "symmetry": "B3u", "allowed_in": "infrared", "gruneisen_parameter": 0.77, "slope_cm-1_per_GPa": 5.2, "kinetic_energy_and_motion": "Mn 59%, O 36%"}, {"frequency_cm-1": 344, "symmetry": "B2g", "allowed_in": "Raman", "gruneisen_parameter": 0.64, "slope_cm-1_per_GPa": 4.5, "kinetic_energy_and_motion": "O 79%, B 20%; shifts BO₃ groups"}, {"frequency_cm-1": 347, "symmetry": "B1u", "allowed_in": "infrared", "gruneisen_parameter": 0.34, "slope_cm-1_per_GPa": 2.4, "kinetic_energy_and_motion": "Mn 67%, O 30%"}, {"frequency_cm-1": 351, "symmetry": "B1g", "allowed_in": "Raman", "gruneisen_parameter": 0.12, "slope_cm-1_per_GPa": 0.9, "kinetic_energy_and_motion": "O 99%; turns BO₃ groups"}, {"frequency_cm-1": 356, "symmetry": "Au", "allowed_in": "neither Raman nor infrared", "gruneisen_parameter": -0.2, "slope_cm-1_per_GPa": -1.5, "kinetic_energy_and_motion": "O 69%, Mn 29%; turns BO₃ groups"}, {"frequency_cm-1": 356, "symmetry": "B2u", "allowed_in": "infrared", "gruneisen_parameter": 0.26, "slope_cm-1_per_GPa": 1.9, "kinetic_energy_and_motion": "O 75%, Mn 24%; turns BO₃ groups"}, {"frequency_cm-1": 360, "symmetry": "Ag", "allowed_in": "Raman", "gruneisen_parameter": 0.55, "slope_cm-1_per_GPa": 4.0, "kinetic_energy_and_motion": "O 99%"}, {"frequency_cm-1": 388, "symmetry": "B1u", "allowed_in": "infrared", "gruneisen_parameter": 0.63, "slope_cm-1_per_GPa": 5.0, "kinetic_energy_and_motion": "O 57%, Mn 33%; stretches Mn–O"}, {"frequency_cm-1": 391, "symmetry": "B3u", "allowed_in": "infrared", "gruneisen_parameter": 0.28, "slope_cm-1_per_GPa": 2.2, "kinetic_energy_and_motion": "O 64%, Mn 28%"}, {"frequency_cm-1": 421, "symmetry": "B3u", "allowed_in": "infrared", "gruneisen_parameter": 0.26, "slope_cm-1_per_GPa": 2.2, "kinetic_energy_and_motion": "O 55%, Mn 44%"}, {"frequency_cm-1": 421, "symmetry": "B2g", "allowed_in": "Raman", "gruneisen_parameter": 0.2, "slope_cm-1_per_GPa": 1.7, "kinetic_energy_and_motion": "O 96%"}, {"frequency_cm-1": 460, "symmetry": "B1u", "allowed_in": "infrared", "gruneisen_parameter": -0.22, "slope_cm-1_per_GPa": -2.0, "kinetic_energy_and_motion": "O 79%, Mn 21%"}, {"frequency_cm-1": 510, "symmetry": "Ag", "allowed_in": "Raman", "gruneisen_parameter": 0.61, "slope_cm-1_per_GPa": 6.2, "kinetic_energy_and_motion": "O 98%; stretches Mn–O"}, {"frequency_cm-1": 515, "symmetry": "B2g", "allowed_in": "Raman", "gruneisen_parameter": 0.76, "slope_cm-1_per_GPa": 7.9, "kinetic_energy_and_motion": "O 97%; stretches Mn–O"}, {"frequency_cm-1": 545, "symmetry": "B3g", "allowed_in": "Raman", "gruneisen_parameter": 0.56, "slope_cm-1_per_GPa": 6.1, "kinetic_energy_and_motion": "O 99%; stretches Mn–O"}, {"frequency_cm-1": 569, "symmetry": "B1u", "allowed_in": "infrared", "gruneisen_parameter": 0.67, "slope_cm-1_per_GPa": 7.7, "kinetic_energy_and_motion": "O 61%, Mn 38%; stretches Mn–O"}, {"frequency_cm-1": 570, "symmetry": "Au", "allowed_in": "neither Raman nor infrared", "gruneisen_parameter": 0.53, "slope_cm-1_per_GPa": 6.1, "kinetic_energy_and_motion": "O 76%, Mn 23%; stretches Mn–O"}, {"frequency_cm-1": 571, "symmetry": "B1g", "allowed_in": "Raman", "gruneisen_parameter": 0.71, "slope_cm-1_per_GPa": 8.2, "kinetic_energy_and_motion": "O 100%; stretches Mn–O"}, {"frequency_cm-1": 575, "symmetry": "B2u", "allowed_in": "infrared", "gruneisen_parameter": 0.58, "slope_cm-1_per_GPa": 6.7, "kinetic_energy_and_motion": "O 77%, Mn 23%; stretches Mn–O"}, {"frequency_cm-1": 588, "symmetry": "B3u", "allowed_in": "infrared", "gruneisen_parameter": 0.22, "slope_cm-1_per_GPa": 2.6, "kinetic_energy_and_motion": "O 82%; stretches Mn–O"}, {"frequency_cm-1": 615, "symmetry": "B2g", "allowed_in": "Raman", "gruneisen_parameter": -0.23, "slope_cm-1_per_GPa": -2.8, "kinetic_energy_and_motion": "O 95%; bends BO₃ groups"}, {"frequency_cm-1": 615, "symmetry": "B1u", "allowed_in": "infrared", "gruneisen_parameter": -0.15, "slope_cm-1_per_GPa": -1.8, "kinetic_energy_and_motion": "O 94%; bends BO₃ groups"}, {"frequency_cm-1": 620, "symmetry": "B1g", "allowed_in": "Raman", "gruneisen_parameter": 0.06, "slope_cm-1_per_GPa": 0.8, "kinetic_energy_and_motion": "O 90%; bends BO₃ groups"}, {"frequency_cm-1": 622, "symmetry": "Ag", "allowed_in": "Raman", "gruneisen_parameter": 0.01, "slope_cm-1_per_GPa": 0.1, "kinetic_energy_and_motion": "O 92%; bends BO₃ groups"}, {"frequency_cm-1": 643, "symmetry": "B3u", "allowed_in": "infrared", "gruneisen_parameter": 0.26, "slope_cm-1_per_GPa": 3.4, "kinetic_energy_and_motion": "O 75%, Mn 21%; stretches Mn–O"}, {"frequency_cm-1": 653, "symmetry": "B2u", "allowed_in": "infrared", "gruneisen_parameter": 0.09, "slope_cm-1_per_GPa": 1.2, "kinetic_energy_and_motion": "O 86%; bends BO₃ groups"}, {"frequency_cm-1": 657, "symmetry": "B3g", "allowed_in": "Raman", "gruneisen_parameter": 0.21, "slope_cm-1_per_GPa": 2.7, "kinetic_energy_and_motion": "O 91%; bends BO₃ groups"}, {"frequency_cm-1": 657, "symmetry": "Au", "allowed_in": "neither Raman nor infrared", "gruneisen_parameter": 0.1, "slope_cm-1_per_GPa": 1.4, "kinetic_energy_and_motion": "O 87%; bends BO₃ groups"}, {"frequency_cm-1": 697, "symmetry": "B3u", "allowed_in": "infrared", "gruneisen_parameter": -0.02, "slope_cm-1_per_GPa": -0.2, "kinetic_energy_and_motion": "B 79%, O 20%; bends BO₃ groups"}, {"frequency_cm-1": 697, "symmetry": "Ag", "allowed_in": "Raman", "gruneisen_parameter": -0.01, "slope_cm-1_per_GPa": -0.2, "kinetic_energy_and_motion": "B 78%, O 22%; bends BO₃ groups"}, {"frequency_cm-1": 728, "symmetry": "B1u", "allowed_in": "infrared", "gruneisen_parameter": 0.33, "slope_cm-1_per_GPa": 4.8, "kinetic_energy_and_motion": "B 80%, O 20%; bends BO₃ groups"}, {"frequency_cm-1": 732, "symmetry": "B2g", "allowed_in": "Raman", "gruneisen_parameter": 0.27, "slope_cm-1_per_GPa": 4.0, "kinetic_energy_and_motion": "B 78%, O 22%; bends BO₃ groups"}, {"frequency_cm-1": 923, "symmetry": "B2g", "allowed_in": "Raman", "gruneisen_parameter": 0.09, "slope_cm-1_per_GPa": 1.6, "kinetic_energy_and_motion": "O 99%; stretches B–O symmetrically"}, {"frequency_cm-1": 934, "symmetry": "Ag", "allowed_in": "Raman", "gruneisen_parameter": 0.14, "slope_cm-1_per_GPa": 2.6, "kinetic_energy_and_motion": "O 98%; stretches B–O symmetrically"}, {"frequency_cm-1": 937, "symmetry": "B1u", "allowed_in": "infrared", "gruneisen_parameter": 0.09, "slope_cm-1_per_GPa": 1.8, "kinetic_energy_and_motion": "O 98%; stretches B–O symmetrically"}, {"frequency_cm-1": 937, "symmetry": "B3u", "allowed_in": "infrared", "gruneisen_parameter": 0.12, "slope_cm-1_per_GPa": 2.2, "kinetic_energy_and_motion": "O 98%; stretches B–O symmetrically"}, {"frequency_cm-1": 1153, "symmetry": "Au", "allowed_in": "neither Raman nor infrared", "gruneisen_parameter": 0.39, "slope_cm-1_per_GPa": 9.0, "kinetic_energy_and_motion": "B 74%, O 26%; stretches B–O antisymmetrically"}, {"frequency_cm-1": 1163, "symmetry": "B2u", "allowed_in": "infrared", "gruneisen_parameter": 0.36, "slope_cm-1_per_GPa": 8.6, "kinetic_energy_and_motion": "B 75%, O 25%; stretches B–O antisymmetrically"}, {"frequency_cm-1": 1166, "symmetry": "B1g", "allowed_in": "Raman", "gruneisen_parameter": 0.37, "slope_cm-1_per_GPa": 8.7, "kinetic_energy_and_motion": "B 74%, O 26%; stretches B–O antisymmetrically"}, {"frequency_cm-1": 1169, "symmetry": "B3g", "allowed_in": "Raman", "gruneisen_parameter": 0.37, "slope_cm-1_per_GPa": 8.7, "kinetic_energy_and_motion": "B 74%, O 26%; stretches B–O antisymmetrically"}, {"frequency_cm-1": 1258, "symmetry": "Ag", "allowed_in": "Raman", "gruneisen_parameter": -0.18, "slope_cm-1_per_GPa": -4.6, "kinetic_energy_and_motion": "B 74%, O 26%; stretches B–O antisymmetrically"}, {"frequency_cm-1": 1286, "symmetry": "B1u", "allowed_in": "infrared", "gruneisen_parameter": -0.14, "slope_cm-1_per_GPa": -3.7, "kinetic_energy_and_motion": "B 74%, O 25%; stretches B–O antisymmetrically"}, {"frequency_cm-1": 1287, "symmetry": "B3u", "allowed_in": "infrared", "gruneisen_parameter": -0.12, "slope_cm-1_per_GPa": -3.2, "kinetic_energy_and_motion": "B 72%, O 27%; stretches B–O antisymmetrically"}, {"frequency_cm-1": 1327, "symmetry": "B2g", "allowed_in": "Raman", "gruneisen_parameter": -0.17, "slope_cm-1_per_GPa": -4.5, "kinetic_energy_and_motion": "B 71%, O 29%; stretches B–O antisymmetrically"}], "bulk_modulus_GPa": 49, "percent_change_of_axes_for_1_percent_of_volume": {"a": 1.15, "b": 0.19, "c": -0.34}}, "structure": {"cell": {"a": 6.81, "b": 5.972, "c": 8.599}, "sites": [["Pb", "4c", 0.0449, 0.25, 0.3523], ["Mn", "4a", 0, 0, 0], ["B", "4c", 0.2937, 0.25, 0.7628], ["O", "4c", 0.2136, 0.25, 0.9072], ["O", "4c", 0.3936, 0.25, 0.3957], ["O", "8d", 0.1631, 0.5484, 0.1889]], "relaxed_in": "r²SCAN+U (U = 1.7 eV on Mn)", "starting_structure": "a measured one from the Crystallography Open Database"}, "ground_state": {"method": "r²SCAN+U", "program": "dft", "energy_above_hull_meV_per_atom": 0, "magnetic_order": "ferromagnetic"}, "notes_on_the_results": {"notes": ["The lines at 126 and 184 cm⁻¹ move too unevenly on the two sides to have a single slope. Squeezing and stretching give Grüneisen parameters of 1.92 and −0.05 at 126 cm⁻¹; 1.51 and 0.62 at 184 cm⁻¹. Any other figure for such a line is the mean of the two sides', and counts as no value.", "A separate calculation of its harmonic spectrum, by frozen waves, found no imaginary mode at its own wavevectors.", "The remaining notes are on the crystal's structure and ground state.", "The gap depends on the magnetic order: on the k-points of the final runs in r²SCAN+U, an order with opposed spins at +3.9 meV per Mn has a gap about 0.4 eV wider than the given order's."]}, "run_times": {"this_property": ["r²SCAN+U relaxation in a fixed cell, 6 runs (28 atoms, 120 k-points, spin-polarised): from 35 s (2 steps) to 66 s (5 steps) on 16 vCPUs (AMD EPYC), summing to 5.3 min.", "r²SCAN+U finite-difference Γ-point phonons with their ground state, 4 runs (28 atoms, spin-polarised): from 10 min (72 k-points) to 32 min (240 k-points) on 16 vCPUs (Intel Xeon), summing to 1.7 h.", "Together these used 29 vCPU-hours."]}}